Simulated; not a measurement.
{"material": "amorphous SiO₂/largely crystalline HfO₂ with an oxide layer of Pa, at 3.6×10¹⁴ cations/cm²", "family": "thinner and thicker dipole layers between amorphous silica and largely crystalline hafnia", "design": {"dopant": "Pa", "codopant": null, "share": 50, "cations": 4}, "added_cations_1e14_per_cm2": {"Pa": 3.63}, "method": "Learned potentials made this structure. NEP89 quenched the two films, and PET-MAD relaxed them, and then, with every mass set to 25 u, melted the middle of the stack at 5000 K, held it at 3200 K for 4.5 ps, cooled it to 1400 K in 9 ps and then to 100 K, and relaxed it. r²SCAN at 500 eV (PAW, Γ point, dipole correction) then relaxed it for up to 12 steps, towards 0.12 eV/Å. Atoms tagged 0 stayed where the potentials put them, and those tagged 2 moved as one body. The undoped stacks' and crystalline oxides' values were calculated beforehand in the DFT code, with the same PAW files. A threshold shift is the vacuum step of a blank, which is the same stack with a layer of HfO₂, less this stack's. The blank's layer has as many cations as this one. What HSE06 adds to the blank is taken from a blank with eight. No cell was tested for whether bonds still join the silica to the hafnia.", "check_against_measurements": "At this dose the method failed its check. With La, Al and Y, mean shifts from the blank were 0.165 V off, where predicting no shift gives 0.166, though the three came out in the measured order. From the stack with no layer, which wasn't the check's zero, they were 0.05 V off. The measured values were interpolated or scaled from other doses, and the other elements and quantities are unchecked at this one. No measured shift was compared for Pa.", "limits": "There is no silicon channel, gate metal or fixed charge, and the layer was put at the interface by hand. The potentials have no explicit long-range electrostatics. PET-MAD's energies favour large dipoles more than r²SCAN's do, so it probably exaggerates differences between layers. The slab's free faces can set its gap. The melt's height is fixed by an assumed volume for each oxide, which the added thickness mostly repeats.", "note": "This is one small glass. Its step scatters from glass to glass by 0.6 to 1.2 V, depending on the layer, so only the mean of many is a prediction. A state's shares are as the DFT code divides it among the atoms, and another division would give other shares.", "zero_of_the_shifts": "The blank only adds HfO₂ to HfO₂, which should shift nothing, yet its vacuum step lies 0.21 ± 0.05 V from that of the stack with no layer, for an unknown cause. So the zero of these shifts is unsure by about that much, and those from the blank were mostly more negative than the measured ones.", "threshold_shift_of_all_cells_V": {"mean": -0.233, "standard_error": 0.067, "cells": 126, "mean_from_the_stack_with_no_layer": -0.027}, "r2SCAN": {"vacuum_step_hafnia_less_silica_eV": -0.459, "slab_gap_eV": 2.57, "highest_filled_state_shares": {"O": 0.95, "Si": 0.0, "Hf": 0.05, "Pa": 0.0}, "lowest_empty_state_shares": {"O": 0.09, "Si": 0.0, "Hf": 0.0, "Pa": 0.91}, "threshold_shift_V": -1.393, "largest_force_left_eV_per_angstrom": 0.093, "dopants": {"Pa": {"effective_coordination_number": 4.73, "oxygen_bond_angstrom": 2.128, "share_of_its_oxygens_on_Si": 0.41, "share_of_its_oxygens_on_Hf": 0.47}}, "Si_O_Si_bridges": 42, "oxygens_on_one_Si": 12, "O_O_bonds": 0}, "structure_from_the_learned_potentials": {"cell_angstrom": [10.5, 10.5, 28.0], "elements": "O O O O Si O Si O O O O O Si O O Si Si Si O Si Si O O O Si O Si O O Si O O O Si O O O O O Si Si O O Si O O O O O Si Si O O O O O O Si Si O Si O O O Si Si O O Si O O Si O O Hf Hf O O O O O O O O O Hf Hf O Hf O Hf Hf Hf Hf O O Hf O Hf O O O O O O O O Hf Hf O Hf Hf Hf O O O Hf O O O O O O Hf O Hf O O O O O O Hf Hf O O O Hf O O O O Hf Hf O O O Pa O Pa O O Pa O O O Pa O", "tags": "10110000110111101011100100001110110111110001000101110100000011100101001011211212112221121211122221221211121222221122222121121111121221211112221211111111111111", "positions_angstrom": [[0.871, 8.838, 9.997], [8.443, 6.073, 7.716], [7.747, 8.973, 13.347], [9.45, 0.343, 11.572], [9.724, 2.888, 8.198], [2.887, 0.908, 7.902], [4.263, 3.494, 6.87], [10.034, 6.24, 5.706], [0.494, 1.189, 16.828], [9.938, 7.999, 14.49], [4.219, 4.968, 6.203], [10.027, 6.557, 10.053], [3.622, 1.758, 9.154], [2.236, 6.527, 10.329], [4.862, 5.688, 10.177], [7.697, 0.242, 5.727], [3.05, 1.897, 12.328], [8.454, 5.959, 6.083], [7.128, 1.548, 10.995], [5.171, 4.028, 13.45], [4.978, 8.527, 11.458], [3.634, 6.554, 8.065], [2.22, 6.694, 5.9], [4.25, 2.971, 12.634], [1.938, 1.7, 6.816], [7.77, 4.581, 5.493], [6.352, 8.117, 5.987], [4.83, 7.526, 5.843], [7.637, 5.529, 10.165], [6.087, 0.464, 10.467], [6.158, 4.826, 12.295], [3.028, 2.708, 6.114], [8.922, 8.813, 8.864], [9.016, 5.635, 9.193], [8.655, 2.882, 7.01], [9.25, 1.97, 9.466], [5.374, 10.092, 11.632], [6.332, 3.151, 14.191], [2.942, 1.784, 10.656], [8.766, 1.714, 11.012], [7.491, 9.409, 8.37], [9.236, 10.458, 5.284], [0.541, 7.594, 7.801], [1.127, 0.067, 15.771], [6.641, 9.567, 5.255], [3.904, 3.24, 8.462], [10.012, 4.357, 8.832], [6.82, 9.746, 9.743], [6.643, 8.289, 7.57], [3.703, 6.722, 9.646], [6.255, 5.84, 11.008], [3.953, 8.325, 12.685], [7.672, 0.173, 7.361], [0.54, 7.642, 12.193], [0.144, 10.117, 7.568], [0.609, 8.67, 5.4], [5.844, 3.1, 6.699], [0.024, 8.908, 8.649], [0.727, 7.261, 6.201], [7.322, 1.73, 5.175], [0.84, 7.307, 10.675], [4.632, 9.17, 14.939], [4.241, 8.209, 10.053], [1.306, 0.767, 5.644], [0.179, 10.134, 5.938], [3.46, 9.451, 13.802], [0.671, 2.4, 7.616], [8.993, 2.929, 12.04], [3.73, 6.478, 6.467], [7.495, 7.1, 5.441], [5.068, 1.092, 9.404], [7.357, 3.101, 6.082], [7.9, 3.942, 17.424], [0.387, 0.434, 14.374], [7.483, 7.176, 22.397], [1.313, 3.705, 18.763], [10.239, 9.167, 19.146], [8.631, 1.926, 22.825], [3.272, 0.434, 13.076], [8.957, 3.677, 21.012], [5.034, 1.931, 19.117], [10.225, 6.948, 16.825], [3.38, 5.422, 22.822], [0.983, 3.673, 20.819], [0.944, 8.925, 22.777], [1.04, 0.17, 18.708], [3.857, 1.844, 17.269], [8.632, 8.924, 22.825], [9.09, 2.07, 17.356], [6.231, 3.678, 20.812], [3.96, 9.052, 17.113], [6.232, 3.581, 18.64], [9.339, 5.359, 17.579], [7.483, 3.676, 22.398], [3.386, 8.929, 22.821], [6.19, 8.927, 22.766], [4.822, 8.928, 21.292], [10.307, 5.167, 19.222], [10.074, 8.926, 21.303], [3.385, 1.926, 22.821], [6.181, 7.384, 11.64], [3.702, 3.676, 21.004], [8.052, 6.734, 18.123], [5.014, 8.868, 18.961], [7.552, 1.966, 18.805], [3.707, 7.176, 21.012], [7.608, 5.911, 14.625], [4.822, 1.928, 21.291], [7.486, 0.175, 22.398], [0.941, 1.927, 22.78], [10.074, 1.927, 21.304], [2.236, 3.674, 22.402], [6.606, 0.199, 18.659], [0.154, 3.799, 17.036], [8.955, 7.179, 21.006], [6.186, 5.427, 22.769], [2.236, 7.176, 22.402], [6.233, 7.174, 20.81], [0.985, 7.179, 20.818], [4.542, 5.099, 14.472], [3.706, 0.179, 21.005], [4.936, 3.6, 17.085], [9.135, 2.627, 15.269], [2.24, 0.176, 22.403], [5.262, 7.034, 16.826], [6.222, 7.239, 18.68], [2.682, 4.857, 18.025], [10.283, 1.987, 19.122], [2.374, 1.966, 18.599], [0.938, 5.43, 22.77], [10.216, 4.674, 13.896], [8.628, 5.429, 22.821], [4.819, 5.426, 21.294], [3.686, 5.437, 16.405], [6.19, 1.929, 22.765], [2.019, 8.896, 14.324], [5.45, 5.416, 19.158], [1.151, 7.369, 15.478], [2.826, 7.416, 16.62], [8.958, 0.176, 21.012], [0.984, 0.175, 20.822], [6.233, 0.175, 20.812], [9.063, 8.655, 17.577], [10.07, 5.429, 21.297], [2.682, 9.725, 18.442], [8.427, 0.173, 17.308], [7.55, 8.504, 16.113], [8.248, 3.938, 13.81], [7.518, 8.938, 18.929], [1.028, 3.34, 14.851], [1.737, 2.593, 12.962], [2.757, 0.248, 16.061], [6.597, 7.751, 14.592], [5.231, 0.289, 17.135], [2.77, 2.935, 15.835], [0.564, 9.262, 16.592], [9.894, 9.353, 13.066], [1.901, 5.471, 15.272]]}, "structure_after_r2SCAN": {"cell_angstrom": [10.5, 10.5, 28.0], "elements": "O O O O Si O Si O O O O O Si O O Si Si Si O Si Si O O O Si O Si O O Si O O O Si O O O O O Si Si O O Si O O O O O Si Si O O O O O O Si Si O Si O O O Si Si O O Si O O Si O O Hf Hf O O O O O O O O O Hf Hf O Hf O Hf Hf Hf Hf O O Hf O Hf O O O O O O O O Hf Hf O Hf Hf Hf O O O Hf O O O O O O Hf O Hf O O O O O O Hf Hf O O O Hf O O O O Hf Hf O O O Pa O Pa O O Pa O O O Pa O", "tags": "10110000110111101011100100001110110111110001000101110100000011100101001011211212112221121211122221221211121222221122222121121111121221211112221211111111111111", "positions_angstrom": [[0.837, 8.842, 10.023], [8.443, 6.073, 7.716], [7.798, 8.943, 13.292], [9.4, 0.435, 11.556], [9.724, 2.888, 8.198], [2.887, 0.908, 7.902], [4.263, 3.494, 6.87], [10.034, 6.24, 5.706], [0.712, 1.449, 16.474], [10.02, 8.382, 14.605], [4.219, 4.968, 6.203], [10.053, 6.547, 10.072], [3.634, 1.758, 9.119], [2.257, 6.572, 10.354], [4.863, 5.701, 10.159], [7.697, 0.242, 5.727], [3.109, 1.998, 12.21], [8.454, 5.959, 6.083], [7.101, 1.623, 10.967], [5.284, 4.058, 13.293], [5.012, 8.548, 11.386], [3.634, 6.554, 8.065], [2.22, 6.694, 5.9], [4.359, 3.023, 12.464], [1.938, 1.7, 6.816], [7.77, 4.581, 5.493], [6.352, 8.117, 5.987], [4.83, 7.526, 5.843], [7.652, 5.575, 10.093], [6.102, 0.497, 10.453], [6.299, 4.822, 12.173], [3.028, 2.708, 6.114], [8.92, 8.788, 8.839], [9.046, 5.648, 9.178], [8.655, 2.882, 7.01], [9.222, 1.956, 9.423], [5.433, 10.098, 11.618], [6.43, 3.206, 14.073], [2.918, 1.82, 10.578], [8.735, 1.8, 10.97], [7.491, 9.409, 8.37], [9.236, 10.458, 5.284], [0.541, 7.594, 7.801], [1.313, 0.231, 15.498], [6.641, 9.567, 5.255], [3.904, 3.24, 8.462], [10.012, 4.357, 8.832], [6.857, 9.781, 9.747], [6.643, 8.289, 7.57], [3.709, 6.746, 9.638], [6.284, 5.871, 10.927], [3.939, 8.374, 12.576], [7.672, 0.173, 7.361], [0.547, 7.64, 12.249], [0.144, 10.117, 7.568], [0.609, 8.67, 5.4], [5.844, 3.1, 6.699], [0.024, 8.908, 8.649], [0.727, 7.261, 6.201], [7.322, 1.73, 5.175], [0.846, 7.313, 10.722], [4.754, 9.312, 14.748], [4.284, 8.238, 9.978], [1.306, 0.767, 5.644], [0.179, 10.134, 5.938], [3.564, 9.586, 13.647], [0.671, 2.4, 7.616], [8.99, 3.081, 11.901], [3.73, 6.478, 6.467], [7.495, 7.1, 5.441], [5.067, 1.076, 9.382], [7.357, 3.101, 6.082], [8.104, 4.119, 17.118], [0.478, 0.529, 14.13], [7.712, 7.384, 22.103], [1.511, 3.875, 18.513], [10.418, 9.372, 18.871], [8.86, 2.134, 22.53], [3.371, 0.545, 12.925], [9.186, 3.885, 20.718], [5.239, 2.154, 18.816], [10.509, 7.137, 16.683], [3.61, 5.63, 22.528], [1.212, 3.881, 20.525], [1.173, 9.133, 22.483], [1.222, 0.354, 18.399], [4.062, 2.062, 16.998], [8.861, 9.132, 22.531], [9.275, 2.243, 17.105], [6.46, 3.886, 20.518], [4.098, 9.287, 16.893], [6.444, 3.786, 18.36], [9.548, 5.544, 17.301], [7.712, 3.884, 22.104], [3.616, 9.137, 22.527], [6.419, 9.135, 22.472], [5.052, 9.136, 20.997], [10.494, 5.33, 18.933], [10.303, 9.134, 21.008], [3.615, 2.134, 22.527], [6.194, 7.397, 11.584], [3.931, 3.884, 20.71], [8.299, 6.905, 17.904], [5.249, 9.043, 18.616], [7.748, 2.138, 18.514], [3.936, 7.385, 20.718], [7.743, 6.024, 14.501], [5.051, 2.136, 20.997], [7.715, 0.383, 22.104], [1.171, 2.136, 22.485], [10.303, 2.135, 21.01], [2.465, 3.883, 22.108], [6.813, 0.366, 18.372], [0.346, 3.974, 16.777], [9.184, 7.387, 20.712], [6.415, 5.635, 22.475], [2.465, 7.384, 22.108], [6.462, 7.383, 20.516], [1.214, 7.387, 20.524], [4.668, 5.224, 14.21], [3.935, 0.387, 20.711], [5.154, 3.819, 16.805], [9.297, 2.732, 15.028], [2.47, 0.384, 22.109], [5.478, 7.023, 16.472], [6.466, 7.427, 18.376], [2.882, 5.029, 17.802], [10.494, 2.169, 18.82], [2.57, 2.152, 18.302], [1.167, 5.638, 22.476], [10.27, 4.822, 13.836], [8.857, 5.637, 22.527], [5.049, 5.634, 20.999], [3.87, 5.527, 16.161], [6.419, 2.137, 22.471], [2.112, 9.112, 14.202], [5.669, 5.622, 18.862], [1.361, 7.515, 15.296], [3.036, 7.581, 16.377], [9.188, 0.384, 20.718], [1.214, 0.383, 20.528], [6.463, 0.383, 20.518], [9.263, 8.847, 17.306], [10.299, 5.637, 21.003], [2.898, 9.939, 18.24], [8.636, 0.342, 17.004], [7.503, 8.624, 16.079], [8.33, 4.065, 13.726], [7.752, 9.138, 18.702], [1.163, 3.51, 14.715], [1.822, 2.728, 12.836], [2.941, 0.468, 15.803], [6.592, 7.777, 14.554], [5.405, 0.495, 16.86], [3.008, 3.208, 15.567], [0.816, 9.521, 16.482], [9.892, 9.461, 13.0], [2.034, 5.622, 15.052]]}, "run_times": ["melt and quench of 2 cells with the learned potential PET-MAD, 64 runs (158 atoms): 2,570 to 5,644 s each on 4 vCPUs (AMD EPYC, Intel Xeon).", "r²SCAN relaxation, 128 runs (158 atoms): 248 to 4,506 s each on 16 vCPUs (AMD EPYC, Intel Xeon).", "HSE06 single point, 4 runs (158 atoms): 393 to 903 s each on 16 vCPUs (AMD EPYC, Intel Xeon)."]}